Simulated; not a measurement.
{"formula": "MoN", "space_group": "Pm-3m", "property": "surface energy and work function", "of": {"face": "(1 1 1)", "termination": "half a plane of N, with Mo at 1.18 Å beneath it as cut"}, "method": {"name": "r²SCAN on a slab", "program": "dft", "known_error": "In our r²SCAN tests, work functions were 0.2 eV too low on average and up to 0.7 (37 faces of 16 crystals), and five elements' mean surface energies within 21% of measurement; compounds' are untested."}, "notes": ["The surface stress is rough: in our test on one face of a metal, it went from 0.8 to 1.9 N/m with the mesh and the thickness.", "The cut leaves half of one plane on each side, and a face that ends in a whole plane can have very different values.", "The cut breaks 20.7 Mo–Mo (2.89 Å) and 20.7 Mo–N (2.05 Å) bonds per nm², for the two new faces together.", "The slab is bare and stoichiometric. A learned potential (PET-OMat) chose its cut and starting positions, from which r²SCAN relaxed it. A reconstruction may have been missed, and no other thickness was tried."], "caution": "Some of these results are doubtful; see the notes after them.", "structure": {"cell": {"a": 4.094}, "sites": [["Mo", "3c", 0, 0.5, 0.5], ["N", "3d", 0.5, 0, 0]], "relaxed_in": "r²SCAN", "starting_structure": "a calculated one from the Alexandria database", "slab": {"atoms": 60, "thickness_A": 11.8, "surface_cell": {"a": 5.79, "b": 10.03, "gamma": 90.0}}}, "values": {"surface_energy_J_per_m2": 2.19, "work_function_eV": 5.13, "tensile_surface_stress_averaged_over_directions_N_per_m": -2.8, "outer_atoms_move_out_from_slab_middle_A": {"N": {"least": -0.36, "greatest": 0.01}}}, "measured": ["Measured on MoN (phase not stated): work function 5.33 eV (capacitor top electrode material)."], "ground_state": {"method": "r²SCAN", "program": "dft", "energy_above_hull_meV_per_atom": 102, "magnetic_order": "none"}, "notes_on_the_results": {"notes": ["Relaxing forms new Mo–N bonds of 1.99 Å in place of severed ones.", "It moves N atoms by up to 1.7 Å, so the values are of a face that has rearranged, and may no longer end as it was cut.", "The remaining notes are on the crystal's structure and ground state.", "Another structure of this formula, a measured one (COD 1532798) in space group P6_3mc, lies 69 meV per atom below the crystal."]}, "run_times": {"this_property": ["The learned potential PET-OMat, first guess at the structure, which DFT may not use (6 atoms): 12 s on 4 vCPUs (AMD EPYC).", "The learned potential PET-OMat, screening and relaxations of candidate slabs, 3 runs (at most 112 atoms): from 36 s (1 face) to 3.7 min (7 faces) on 16 vCPUs, summing to 5.1 min.", "r²SCAN relaxation in a fixed cell, 3 runs (cell with vacuum): from 14 s (24 atoms, 81 k-points, 6 steps) to 2.2 min (60 atoms, 28 k-points, 11 steps) on 16 vCPUs (AMD EPYC), summing to 3.1 min.", "r²SCAN single point, 4 runs: from 16 s (24 atoms, 196 k-points, cell with vacuum) to 73 s (60 atoms, 60 k-points, cell with vacuum) on 16 vCPUs, summing to 3.9 min.", "r²SCAN single point, 2 runs (6 atoms): 13 s (3,136 k-points) and 31 s (3,220 k-points) on 4 vCPUs (AMD EPYC).", "Together these used 3.3 vCPU-hours.", "These runs were for 3 cuts of its faces together."]}}